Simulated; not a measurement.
{"series": "Quadrupole couplings: pairs of H in oxygen vacancies in amorphous In–Ga–Zn oxide (In:Ga:Zn = 1:1:4)", "what_changes": "the site", "about": "These values are gathered from the members' own records, and the series may have further members that aren't given here. A pair of members is compared in the methods that have both. The methods disagree on it if two put it in opposite orders, each by more than any stated margin, and it's otherwise too close to tell if one is within that margin. Signs are counted likewise. A percentage is null where the mean size is within the margin. Agreement between methods doesn't show that they're right.", "quantities": [{"quantity": "the size of ⁷¹Ga's C_Q at the nearest metal to an H on metal at charge 0, in MHz", "methods_and_checks": ["Plane-wave PAW DFT in VASP 6.6.1, with the potentials In_d, Ga_d_GW, Zn, O and H, at 450 eV, in a periodic amorphous cell of about 72 metal atoms, made self-consistent at the one k-point (¼, ¼, ¼). Each run begins with a rough one in PBEsol, which in a charged cell gives a BRMIX warning, as it starts from neutral atoms. Every run is a single point at a structure that r²SCAN relaxed in our DFT code, in a cell that a learned potential had quenched. A defect's structure is a minimum from a search about one site. It needn't be the lowest there, nor its charge the stable one. The cell has one defect for about 100 O, and a uniform background cancels any charge. Its O are matched to the perfect film's by the least movement, which also names any vacant site, and a distance from the defect is from the nearest of that site and its H. r²SCAN and LAK are meta-GGAs, and HSE06 is a screened hybrid. A quadrupole coupling, as NMR sees it, is C_Q = eQV_zz/h, where V_zz is the largest principal value in size of the electric field gradient at the nucleus, with the atoms at rest and no spin. η is that tensor's asymmetry, from 0 to 1, and near 1 the sign of C_Q means little. Q is 2.85783 for ²H, −25.58 for ¹⁷O, 772 for ¹¹⁵In, 107 for ⁷¹Ga and 122 for ⁶⁷Zn, in mb (Pyykkö, Mol. Phys. 116, 1328, 2018), the last good to 8%. The cores are frozen, so their polarisation is left out. The atoms described are any H, any hydroxyl's O, the nearest metal to any H on metal and, where electrons are trapped, the nearby metal or pair of metals whose spheres gain most s electrons in r²SCAN. Beside an H, those must also match the metals that hold the electrons in our DFT code. If that leaves no O or no metal, the most changed one is added, which is that within 4 Å whose 1s level the defect moves most, up or down. In, Ga and Zn count as bonded to O within 2.65, 2.35 and 2.5 Å, and to H within 2.45, 2.2 and 2.25, and H to O within 1.3. Against PySCF's r²SCAN with all electrons in 11 small molecules, the gradients at In, Ga and Zn were on average 10 to 12% too small with the usual potentials, and 2 to 4% with semicore ones, which free the next s and p shells. With either they were about 4% too small at O, and 3% too large at H. In four cells of amorphous InGaZnO₄, semicore potentials raised In's by 10%, Ga's by 9% and Zn's by 4%. No value here is corrected for that. In five defects' cells with the usual potentials, a cutoff of 600 eV or four k-points moved an element's in r²SCAN by under 1% on average. No larger cell was tried, and no second code has repeated a film. Against seven measured couplings of Zn, Ga and O in crystalline oxides and hydroxides, r²SCAN's median miss was 20%, which misses our bar of 15%, LAK's 20% and HSE06's 18%. r²SCAN's were 20 to 26% too small at three Ga, 43% at the one Zn, and up to 17% too large at three O. With semicore potentials, which we tried afterwards, its median miss was 18%. We found none at In or H, or in a film."], "members": [{"member": "cell 1, site 83, Ga 17 (3 O and 1 H)", "note": "Its form leaves a lasting rearrangement of the film.", "r²SCAN": 7.7, "LAK": 7.6, "HSE06": 7.9}, {"member": "cell 1, site 83, Ga 21 (3 O and 1 H)", "note": "Its form leaves a lasting rearrangement of the film.", "r²SCAN": 13.6, "LAK": 13.5, "HSE06": 14.1}, {"member": "cell 3, site 145, Ga 12 (3 O and 1 H)", "r²SCAN": 18.6, "LAK": 18.4, "HSE06": 19.7}, {"member": "cell 5, site 107, Ga 15 (3 O and 1 H)", "r²SCAN": 6.1, "LAK": 6.1, "HSE06": 6.6}], "agreement": {"margin": 0.2, "all methods": {"on_each_member's_sign": {"agree": 4, "disagree": 0}, "on_each_pair's_order": {"agree": 6, "disagree": 0}}, "LAK against r²SCAN": {"on_each_member's_sign": {"agree": 4, "disagree": 0}, "on_each_pair's_order": {"agree": 6, "disagree": 0}, "mean_difference": -0.1, "mean_absolute_difference_as_percent_of_the_mean_size": 0.9, "mean_absolute_difference_in_changes_between_members_as_percent_of_their_mean_size": 1.4}, "HSE06 against r²SCAN": {"on_each_member's_sign": {"agree": 4, "disagree": 0}, "on_each_pair's_order": {"agree": 6, "disagree": 0}, "mean_difference": 0.575, "mean_absolute_difference_as_percent_of_the_mean_size": 5.0, "mean_absolute_difference_in_changes_between_members_as_percent_of_their_mean_size": 6.2}}}, {"quantity": "the size of ⁷¹Ga's C_Q at the nearest metal to an H on metal at charge +2, in MHz", "methods_and_checks": ["Plane-wave PAW DFT in VASP 6.6.1, with the potentials In_d, Ga_d_GW, Zn, O and H, at 450 eV, in a periodic amorphous cell of about 72 metal atoms, made self-consistent at the one k-point (¼, ¼, ¼). Each run begins with a rough one in PBEsol, which in a charged cell gives a BRMIX warning, as it starts from neutral atoms. Every run is a single point at a structure that r²SCAN relaxed in our DFT code, in a cell that a learned potential had quenched. A defect's structure is a minimum from a search about one site. It needn't be the lowest there, nor its charge the stable one. The cell has one defect for about 100 O, and a uniform background cancels any charge. Its O are matched to the perfect film's by the least movement, which also names any vacant site, and a distance from the defect is from the nearest of that site and its H. r²SCAN and LAK are meta-GGAs, and HSE06 is a screened hybrid. A quadrupole coupling, as NMR sees it, is C_Q = eQV_zz/h, where V_zz is the largest principal value in size of the electric field gradient at the nucleus, with the atoms at rest and no spin. η is that tensor's asymmetry, from 0 to 1, and near 1 the sign of C_Q means little. Q is 2.85783 for ²H, −25.58 for ¹⁷O, 772 for ¹¹⁵In, 107 for ⁷¹Ga and 122 for ⁶⁷Zn, in mb (Pyykkö, Mol. Phys. 116, 1328, 2018), the last good to 8%. The cores are frozen, so their polarisation is left out. The atoms described are any H, any hydroxyl's O, the nearest metal to any H on metal and, where electrons are trapped, the nearby metal or pair of metals whose spheres gain most s electrons in r²SCAN. Beside an H, those must also match the metals that hold the electrons in our DFT code. If that leaves no O or no metal, the most changed one is added, which is that within 4 Å whose 1s level the defect moves most, up or down. In, Ga and Zn count as bonded to O within 2.65, 2.35 and 2.5 Å, and to H within 2.45, 2.2 and 2.25, and H to O within 1.3. Against PySCF's r²SCAN with all electrons in 11 small molecules, the gradients at In, Ga and Zn were on average 10 to 12% too small with the usual potentials, and 2 to 4% with semicore ones, which free the next s and p shells. With either they were about 4% too small at O, and 3% too large at H. In four cells of amorphous InGaZnO₄, semicore potentials raised In's by 10%, Ga's by 9% and Zn's by 4%. No value here is corrected for that. In five defects' cells with the usual potentials, a cutoff of 600 eV or four k-points moved an element's in r²SCAN by under 1% on average. No larger cell was tried, and no second code has repeated a film. Against seven measured couplings of Zn, Ga and O in crystalline oxides and hydroxides, r²SCAN's median miss was 20%, which misses our bar of 15%, LAK's 20% and HSE06's 18%. r²SCAN's were 20 to 26% too small at three Ga, 43% at the one Zn, and up to 17% too large at three O. With semicore potentials, which we tried afterwards, its median miss was 18%. We found none at In or H, or in a film."], "members": [{"member": "cell 1, site 83, Ga 17 (3 O and 1 H)", "r²SCAN": 22.6, "LAK": 22.7, "HSE06": 24.2}, {"member": "cell 3, site 145, Ga 12 (3 O and 1 H)", "r²SCAN": 11.9, "LAK": 11.7, "HSE06": 12.5}, {"member": "cell 5, site 107, Ga 15 (3 O and 1 H)", "note": "Its form relaxes to another structure in HSE06.", "r²SCAN": 7.7, "LAK": 7.7, "HSE06": 8.0}], "agreement": {"margin": 0.2, "all methods": {"on_each_member's_sign": {"agree": 3, "disagree": 0}, "on_each_pair's_order": {"agree": 3, "disagree": 0}}, "LAK against r²SCAN": {"on_each_member's_sign": {"agree": 3, "disagree": 0}, "on_each_pair's_order": {"agree": 3, "disagree": 0}, "mean_difference": -0.0333, "mean_absolute_difference_as_percent_of_the_mean_size": 0.7, "mean_absolute_difference_in_changes_between_members_as_percent_of_their_mean_size": 2.0}, "HSE06 against r²SCAN": {"on_each_member's_sign": {"agree": 3, "disagree": 0}, "on_each_pair's_order": {"agree": 3, "disagree": 0}, "mean_difference": 0.833, "mean_absolute_difference_as_percent_of_the_mean_size": 5.9, "mean_absolute_difference_in_changes_between_members_as_percent_of_their_mean_size": 8.7}}}, {"quantity": "the size of ²H's C_Q at an H on metal at charge +2, in MHz", "methods_and_checks": ["Plane-wave PAW DFT in VASP 6.6.1, with the potentials In_d, Ga_d_GW, Zn, O and H, at 450 eV, in a periodic amorphous cell of about 72 metal atoms, made self-consistent at the one k-point (¼, ¼, ¼). Each run begins with a rough one in PBEsol, which in a charged cell gives a BRMIX warning, as it starts from neutral atoms. Every run is a single point at a structure that r²SCAN relaxed in our DFT code, in a cell that a learned potential had quenched. A defect's structure is a minimum from a search about one site. It needn't be the lowest there, nor its charge the stable one. The cell has one defect for about 100 O, and a uniform background cancels any charge. Its O are matched to the perfect film's by the least movement, which also names any vacant site, and a distance from the defect is from the nearest of that site and its H. r²SCAN and LAK are meta-GGAs, and HSE06 is a screened hybrid. A quadrupole coupling, as NMR sees it, is C_Q = eQV_zz/h, where V_zz is the largest principal value in size of the electric field gradient at the nucleus, with the atoms at rest and no spin. η is that tensor's asymmetry, from 0 to 1, and near 1 the sign of C_Q means little. Q is 2.85783 for ²H, −25.58 for ¹⁷O, 772 for ¹¹⁵In, 107 for ⁷¹Ga and 122 for ⁶⁷Zn, in mb (Pyykkö, Mol. Phys. 116, 1328, 2018), the last good to 8%. The cores are frozen, so their polarisation is left out. The atoms described are any H, any hydroxyl's O, the nearest metal to any H on metal and, where electrons are trapped, the nearby metal or pair of metals whose spheres gain most s electrons in r²SCAN. Beside an H, those must also match the metals that hold the electrons in our DFT code. If that leaves no O or no metal, the most changed one is added, which is that within 4 Å whose 1s level the defect moves most, up or down. In, Ga and Zn count as bonded to O within 2.65, 2.35 and 2.5 Å, and to H within 2.45, 2.2 and 2.25, and H to O within 1.3. Against PySCF's r²SCAN with all electrons in 11 small molecules, the gradients at In, Ga and Zn were on average 10 to 12% too small with the usual potentials, and 2 to 4% with semicore ones, which free the next s and p shells. With either they were about 4% too small at O, and 3% too large at H. In four cells of amorphous InGaZnO₄, semicore potentials raised In's by 10%, Ga's by 9% and Zn's by 4%. No value here is corrected for that. In five defects' cells with the usual potentials, a cutoff of 600 eV or four k-points moved an element's in r²SCAN by under 1% on average. No larger cell was tried, and no second code has repeated a film. Against seven measured couplings of Zn, Ga and O in crystalline oxides and hydroxides, r²SCAN's median miss was 20%, which misses our bar of 15%, LAK's 20% and HSE06's 18%. r²SCAN's were 20 to 26% too small at three Ga, 43% at the one Zn, and up to 17% too large at three O. With semicore potentials, which we tried afterwards, its median miss was 18%. We found none at In or H, or in a film."], "members": [{"r²SCAN": 0.04, "LAK": 0.041, "HSE06": 0.043}, {"r²SCAN": 0.06, "LAK": 0.062, "HSE06": 0.062}, {"r²SCAN": 0.051, "LAK": 0.052, "HSE06": 0.052}, {"note": "Its form relaxes to another structure in HSE06.", "r²SCAN": 0.062, "LAK": 0.065, "HSE06": 0.064}, {"r²SCAN": 0.04, "LAK": 0.041, "HSE06": 0.041}]}, {"quantity": "the size of ²H's C_Q at an H on metal at charge 0, in MHz", "methods_and_checks": ["Plane-wave PAW DFT in VASP 6.6.1, with the potentials In_d, Ga_d_GW, Zn, O and H, at 450 eV, in a periodic amorphous cell of about 72 metal atoms, made self-consistent at the one k-point (¼, ¼, ¼). Each run begins with a rough one in PBEsol, which in a charged cell gives a BRMIX warning, as it starts from neutral atoms. Every run is a single point at a structure that r²SCAN relaxed in our DFT code, in a cell that a learned potential had quenched. A defect's structure is a minimum from a search about one site. It needn't be the lowest there, nor its charge the stable one. The cell has one defect for about 100 O, and a uniform background cancels any charge. Its O are matched to the perfect film's by the least movement, which also names any vacant site, and a distance from the defect is from the nearest of that site and its H. r²SCAN and LAK are meta-GGAs, and HSE06 is a screened hybrid. A quadrupole coupling, as NMR sees it, is C_Q = eQV_zz/h, where V_zz is the largest principal value in size of the electric field gradient at the nucleus, with the atoms at rest and no spin. η is that tensor's asymmetry, from 0 to 1, and near 1 the sign of C_Q means little. Q is 2.85783 for ²H, −25.58 for ¹⁷O, 772 for ¹¹⁵In, 107 for ⁷¹Ga and 122 for ⁶⁷Zn, in mb (Pyykkö, Mol. Phys. 116, 1328, 2018), the last good to 8%. The cores are frozen, so their polarisation is left out. The atoms described are any H, any hydroxyl's O, the nearest metal to any H on metal and, where electrons are trapped, the nearby metal or pair of metals whose spheres gain most s electrons in r²SCAN. Beside an H, those must also match the metals that hold the electrons in our DFT code. If that leaves no O or no metal, the most changed one is added, which is that within 4 Å whose 1s level the defect moves most, up or down. In, Ga and Zn count as bonded to O within 2.65, 2.35 and 2.5 Å, and to H within 2.45, 2.2 and 2.25, and H to O within 1.3. Against PySCF's r²SCAN with all electrons in 11 small molecules, the gradients at In, Ga and Zn were on average 10 to 12% too small with the usual potentials, and 2 to 4% with semicore ones, which free the next s and p shells. With either they were about 4% too small at O, and 3% too large at H. In four cells of amorphous InGaZnO₄, semicore potentials raised In's by 10%, Ga's by 9% and Zn's by 4%. No value here is corrected for that. In five defects' cells with the usual potentials, a cutoff of 600 eV or four k-points moved an element's in r²SCAN by under 1% on average. No larger cell was tried, and no second code has repeated a film. Against seven measured couplings of Zn, Ga and O in crystalline oxides and hydroxides, r²SCAN's median miss was 20%, which misses our bar of 15%, LAK's 20% and HSE06's 18%. r²SCAN's were 20 to 26% too small at three Ga, 43% at the one Zn, and up to 17% too large at three O. With semicore potentials, which we tried afterwards, its median miss was 18%. We found none at In or H, or in a film."], "members": [{"note": "Its form leaves a lasting rearrangement of the film.", "r²SCAN": 0.064, "LAK": 0.067, "HSE06": 0.065}, {"note": "Its form leaves a lasting rearrangement of the film.", "r²SCAN": 0.09, "LAK": 0.092, "HSE06": 0.092}, {"note": "Its form leaves a lasting rearrangement of the film.", "r²SCAN": 0.051, "LAK": 0.052, "HSE06": 0.053}, {"note": "Its form leaves a lasting rearrangement of the film.", "r²SCAN": 0.07, "LAK": 0.072, "HSE06": 0.073}, {"LAK": 0.06, "HSE06": 0.061}, {"r²SCAN": 0.044, "LAK": 0.045}, {"r²SCAN": 0.063, "LAK": 0.065, "HSE06": 0.064}, {"LAK": 0.049}, {"r²SCAN": 0.071, "LAK": 0.073, "HSE06": 0.074}, {"r²SCAN": 0.061, "LAK": 0.063, "HSE06": 0.064}]}, {"quantity": "the size of ²H's C_Q at a hydroxyl's H at charge +2, in MHz", "methods_and_checks": ["Plane-wave PAW DFT in VASP 6.6.1, with the potentials In_d, Ga_d_GW, Zn, O and H, at 450 eV, in a periodic amorphous cell of about 72 metal atoms, made self-consistent at the one k-point (¼, ¼, ¼). Each run begins with a rough one in PBEsol, which in a charged cell gives a BRMIX warning, as it starts from neutral atoms. Every run is a single point at a structure that r²SCAN relaxed in our DFT code, in a cell that a learned potential had quenched. A defect's structure is a minimum from a search about one site. It needn't be the lowest there, nor its charge the stable one. The cell has one defect for about 100 O, and a uniform background cancels any charge. Its O are matched to the perfect film's by the least movement, which also names any vacant site, and a distance from the defect is from the nearest of that site and its H. r²SCAN and LAK are meta-GGAs, and HSE06 is a screened hybrid. A quadrupole coupling, as NMR sees it, is C_Q = eQV_zz/h, where V_zz is the largest principal value in size of the electric field gradient at the nucleus, with the atoms at rest and no spin. η is that tensor's asymmetry, from 0 to 1, and near 1 the sign of C_Q means little. Q is 2.85783 for ²H, −25.58 for ¹⁷O, 772 for ¹¹⁵In, 107 for ⁷¹Ga and 122 for ⁶⁷Zn, in mb (Pyykkö, Mol. Phys. 116, 1328, 2018), the last good to 8%. The cores are frozen, so their polarisation is left out. The atoms described are any H, any hydroxyl's O, the nearest metal to any H on metal and, where electrons are trapped, the nearby metal or pair of metals whose spheres gain most s electrons in r²SCAN. Beside an H, those must also match the metals that hold the electrons in our DFT code. If that leaves no O or no metal, the most changed one is added, which is that within 4 Å whose 1s level the defect moves most, up or down. In, Ga and Zn count as bonded to O within 2.65, 2.35 and 2.5 Å, and to H within 2.45, 2.2 and 2.25, and H to O within 1.3. Against PySCF's r²SCAN with all electrons in 11 small molecules, the gradients at In, Ga and Zn were on average 10 to 12% too small with the usual potentials, and 2 to 4% with semicore ones, which free the next s and p shells. With either they were about 4% too small at O, and 3% too large at H. In four cells of amorphous InGaZnO₄, semicore potentials raised In's by 10%, Ga's by 9% and Zn's by 4%. No value here is corrected for that. In five defects' cells with the usual potentials, a cutoff of 600 eV or four k-points moved an element's in r²SCAN by under 1% on average. No larger cell was tried, and no second code has repeated a film. Against seven measured couplings of Zn, Ga and O in crystalline oxides and hydroxides, r²SCAN's median miss was 20%, which misses our bar of 15%, LAK's 20% and HSE06's 18%. r²SCAN's were 20 to 26% too small at three Ga, 43% at the one Zn, and up to 17% too large at three O. With semicore potentials, which we tried afterwards, its median miss was 18%. We found none at In or H, or in a film."], "members": [{"r²SCAN": 0.261, "LAK": 0.26, "HSE06": 0.262}, {"r²SCAN": 0.268, "LAK": 0.267, "HSE06": 0.269}, {"r²SCAN": 0.273, "LAK": 0.273, "HSE06": 0.275}, {"r²SCAN": 0.246, "LAK": 0.245, "HSE06": 0.246}, {"note": "Its form relaxes to another structure in HSE06.", "r²SCAN": 0.301, "LAK": 0.301, "HSE06": 0.302}, {"r²SCAN": 0.229, "LAK": 0.228, "HSE06": 0.23}], "agreement": {"margin": 0.002, "all methods": {"on_each_member's_sign": {"agree": 6, "disagree": 0}, "on_each_pair's_order": {"agree": 15, "disagree": 0}}, "LAK against r²SCAN": {"on_each_member's_sign": {"agree": 6, "disagree": 0}, "on_each_pair's_order": {"agree": 15, "disagree": 0}, "mean_difference": -0.000667, "mean_absolute_difference_as_percent_of_the_mean_size": 0.3, "mean_absolute_difference_in_changes_between_members_as_percent_of_their_mean_size": 1.8}, "HSE06 against r²SCAN": {"on_each_member's_sign": {"agree": 6, "disagree": 0}, "on_each_pair's_order": {"agree": 15, "disagree": 0}, "mean_difference": 0.001, "mean_absolute_difference_as_percent_of_the_mean_size": 0.4, "mean_absolute_difference_in_changes_between_members_as_percent_of_their_mean_size": 2.2}}}, {"quantity": "the size of ¹⁷O's C_Q at a hydroxyl's O at charge +2, in MHz", "methods_and_checks": ["Plane-wave PAW DFT in VASP 6.6.1, with the potentials In_d, Ga_d_GW, Zn, O and H, at 450 eV, in a periodic amorphous cell of about 72 metal atoms, made self-consistent at the one k-point (¼, ¼, ¼). Each run begins with a rough one in PBEsol, which in a charged cell gives a BRMIX warning, as it starts from neutral atoms. Every run is a single point at a structure that r²SCAN relaxed in our DFT code, in a cell that a learned potential had quenched. A defect's structure is a minimum from a search about one site. It needn't be the lowest there, nor its charge the stable one. The cell has one defect for about 100 O, and a uniform background cancels any charge. Its O are matched to the perfect film's by the least movement, which also names any vacant site, and a distance from the defect is from the nearest of that site and its H. r²SCAN and LAK are meta-GGAs, and HSE06 is a screened hybrid. A quadrupole coupling, as NMR sees it, is C_Q = eQV_zz/h, where V_zz is the largest principal value in size of the electric field gradient at the nucleus, with the atoms at rest and no spin. η is that tensor's asymmetry, from 0 to 1, and near 1 the sign of C_Q means little. Q is 2.85783 for ²H, −25.58 for ¹⁷O, 772 for ¹¹⁵In, 107 for ⁷¹Ga and 122 for ⁶⁷Zn, in mb (Pyykkö, Mol. Phys. 116, 1328, 2018), the last good to 8%. The cores are frozen, so their polarisation is left out. The atoms described are any H, any hydroxyl's O, the nearest metal to any H on metal and, where electrons are trapped, the nearby metal or pair of metals whose spheres gain most s electrons in r²SCAN. Beside an H, those must also match the metals that hold the electrons in our DFT code. If that leaves no O or no metal, the most changed one is added, which is that within 4 Å whose 1s level the defect moves most, up or down. In, Ga and Zn count as bonded to O within 2.65, 2.35 and 2.5 Å, and to H within 2.45, 2.2 and 2.25, and H to O within 1.3. Against PySCF's r²SCAN with all electrons in 11 small molecules, the gradients at In, Ga and Zn were on average 10 to 12% too small with the usual potentials, and 2 to 4% with semicore ones, which free the next s and p shells. With either they were about 4% too small at O, and 3% too large at H. In four cells of amorphous InGaZnO₄, semicore potentials raised In's by 10%, Ga's by 9% and Zn's by 4%. No value here is corrected for that. In five defects' cells with the usual potentials, a cutoff of 600 eV or four k-points moved an element's in r²SCAN by under 1% on average. No larger cell was tried, and no second code has repeated a film. Against seven measured couplings of Zn, Ga and O in crystalline oxides and hydroxides, r²SCAN's median miss was 20%, which misses our bar of 15%, LAK's 20% and HSE06's 18%. r²SCAN's were 20 to 26% too small at three Ga, 43% at the one Zn, and up to 17% too large at three O. With semicore potentials, which we tried afterwards, its median miss was 18%. We found none at In or H, or in a film."], "members": [{"member": "cell 1, site 83, O 114 (InZn2)", "r²SCAN": 5.68, "LAK": 5.97, "HSE06": 5.74}, {"member": "cell 2, site 110, O 115 (Zn3)", "r²SCAN": 5.85, "LAK": 6.14, "HSE06": 5.91}, {"member": "cell 3, site 145, O 153 (Zn3)", "r²SCAN": 5.51, "LAK": 5.83, "HSE06": 5.58}, {"r²SCAN": 5.43, "LAK": 5.73, "HSE06": 5.48}, {"member": "cell 5, site 107, O 146 (InZn2)", "note": "Its form relaxes to another structure in HSE06.", "r²SCAN": 6.56, "LAK": 6.84, "HSE06": 6.57}, {"member": "cell 6, site 118, O 143 (In2Zn)", "r²SCAN": 4.52, "LAK": 4.75, "HSE06": 4.59}], "agreement": {"margin": 0.02, "all methods": {"on_each_member's_sign": {"agree": 6, "disagree": 0}, "on_each_pair's_order": {"agree": 15, "disagree": 0}}, "LAK against r²SCAN": {"on_each_member's_sign": {"agree": 6, "disagree": 0}, "on_each_pair's_order": {"agree": 15, "disagree": 0}, "mean_difference": 0.285, "mean_absolute_difference_as_percent_of_the_mean_size": 5.1, "mean_absolute_difference_in_changes_between_members_as_percent_of_their_mean_size": 4.4}, "HSE06 against r²SCAN": {"on_each_member's_sign": {"agree": 6, "disagree": 0}, "on_each_pair's_order": {"agree": 15, "disagree": 0}, "mean_difference": 0.0533, "mean_absolute_difference_as_percent_of_the_mean_size": 1.0, "mean_absolute_difference_in_changes_between_members_as_percent_of_their_mean_size": 3.1}}}, {"quantity": "the size of ¹⁷O's C_Q at the most changed O within 4 Å at charge 0, in MHz", "methods_and_checks": ["Plane-wave PAW DFT in VASP 6.6.1, with the potentials In_d, Ga_d_GW, Zn, O and H, at 450 eV, in a periodic amorphous cell of about 72 metal atoms, made self-consistent at the one k-point (¼, ¼, ¼). Each run begins with a rough one in PBEsol, which in a charged cell gives a BRMIX warning, as it starts from neutral atoms. Every run is a single point at a structure that r²SCAN relaxed in our DFT code, in a cell that a learned potential had quenched. A defect's structure is a minimum from a search about one site. It needn't be the lowest there, nor its charge the stable one. The cell has one defect for about 100 O, and a uniform background cancels any charge. Its O are matched to the perfect film's by the least movement, which also names any vacant site, and a distance from the defect is from the nearest of that site and its H. r²SCAN and LAK are meta-GGAs, and HSE06 is a screened hybrid. A quadrupole coupling, as NMR sees it, is C_Q = eQV_zz/h, where V_zz is the largest principal value in size of the electric field gradient at the nucleus, with the atoms at rest and no spin. η is that tensor's asymmetry, from 0 to 1, and near 1 the sign of C_Q means little. Q is 2.85783 for ²H, −25.58 for ¹⁷O, 772 for ¹¹⁵In, 107 for ⁷¹Ga and 122 for ⁶⁷Zn, in mb (Pyykkö, Mol. Phys. 116, 1328, 2018), the last good to 8%. The cores are frozen, so their polarisation is left out. The atoms described are any H, any hydroxyl's O, the nearest metal to any H on metal and, where electrons are trapped, the nearby metal or pair of metals whose spheres gain most s electrons in r²SCAN. Beside an H, those must also match the metals that hold the electrons in our DFT code. If that leaves no O or no metal, the most changed one is added, which is that within 4 Å whose 1s level the defect moves most, up or down. In, Ga and Zn count as bonded to O within 2.65, 2.35 and 2.5 Å, and to H within 2.45, 2.2 and 2.25, and H to O within 1.3. Against PySCF's r²SCAN with all electrons in 11 small molecules, the gradients at In, Ga and Zn were on average 10 to 12% too small with the usual potentials, and 2 to 4% with semicore ones, which free the next s and p shells. With either they were about 4% too small at O, and 3% too large at H. In four cells of amorphous InGaZnO₄, semicore potentials raised In's by 10%, Ga's by 9% and Zn's by 4%. No value here is corrected for that. In five defects' cells with the usual potentials, a cutoff of 600 eV or four k-points moved an element's in r²SCAN by under 1% on average. No larger cell was tried, and no second code has repeated a film. Against seven measured couplings of Zn, Ga and O in crystalline oxides and hydroxides, r²SCAN's median miss was 20%, which misses our bar of 15%, LAK's 20% and HSE06's 18%. r²SCAN's were 20 to 26% too small at three Ga, 43% at the one Zn, and up to 17% too large at three O. With semicore potentials, which we tried afterwards, its median miss was 18%. We found none at In or H, or in a film."], "members": [{"member": "cell 1, site 83, O 78 (In2GaZn)", "note": "Its form leaves a lasting rearrangement of the film.", "r²SCAN": 2.11, "HSE06": 2.28}, {"member": "cell 2, site 110, O 115 (Zn4)", "note": "Its form leaves a lasting rearrangement of the film.", "r²SCAN": 2.32, "LAK": 2.31, "HSE06": 2.33}, {"member": "cell 3, site 145, O 116 (InGaZn)", "r²SCAN": 3.15, "LAK": 3.01, "HSE06": 3.33}, {"member": "cell 5, site 107, O 140 (Zn4)", "r²SCAN": 2.87, "LAK": 2.7, "HSE06": 2.95}, {"member": "cell 6, site 118, O 84 (InGa2Zn)", "r²SCAN": 2.5, "LAK": 2.4, "HSE06": 2.57}]}, {"quantity": "the size of ⁶⁷Zn's C_Q at the nearest metal to an H on metal at charge 0, in MHz", "methods_and_checks": ["Plane-wave PAW DFT in VASP 6.6.1, with the potentials In_d, Ga_d_GW, Zn, O and H, at 450 eV, in a periodic amorphous cell of about 72 metal atoms, made self-consistent at the one k-point (¼, ¼, ¼). Each run begins with a rough one in PBEsol, which in a charged cell gives a BRMIX warning, as it starts from neutral atoms. Every run is a single point at a structure that r²SCAN relaxed in our DFT code, in a cell that a learned potential had quenched. A defect's structure is a minimum from a search about one site. It needn't be the lowest there, nor its charge the stable one. The cell has one defect for about 100 O, and a uniform background cancels any charge. Its O are matched to the perfect film's by the least movement, which also names any vacant site, and a distance from the defect is from the nearest of that site and its H. r²SCAN and LAK are meta-GGAs, and HSE06 is a screened hybrid. A quadrupole coupling, as NMR sees it, is C_Q = eQV_zz/h, where V_zz is the largest principal value in size of the electric field gradient at the nucleus, with the atoms at rest and no spin. η is that tensor's asymmetry, from 0 to 1, and near 1 the sign of C_Q means little. Q is 2.85783 for ²H, −25.58 for ¹⁷O, 772 for ¹¹⁵In, 107 for ⁷¹Ga and 122 for ⁶⁷Zn, in mb (Pyykkö, Mol. Phys. 116, 1328, 2018), the last good to 8%. The cores are frozen, so their polarisation is left out. The atoms described are any H, any hydroxyl's O, the nearest metal to any H on metal and, where electrons are trapped, the nearby metal or pair of metals whose spheres gain most s electrons in r²SCAN. Beside an H, those must also match the metals that hold the electrons in our DFT code. If that leaves no O or no metal, the most changed one is added, which is that within 4 Å whose 1s level the defect moves most, up or down. In, Ga and Zn count as bonded to O within 2.65, 2.35 and 2.5 Å, and to H within 2.45, 2.2 and 2.25, and H to O within 1.3. Against PySCF's r²SCAN with all electrons in 11 small molecules, the gradients at In, Ga and Zn were on average 10 to 12% too small with the usual potentials, and 2 to 4% with semicore ones, which free the next s and p shells. With either they were about 4% too small at O, and 3% too large at H. In four cells of amorphous InGaZnO₄, semicore potentials raised In's by 10%, Ga's by 9% and Zn's by 4%. No value here is corrected for that. In five defects' cells with the usual potentials, a cutoff of 600 eV or four k-points moved an element's in r²SCAN by under 1% on average. No larger cell was tried, and no second code has repeated a film. Against seven measured couplings of Zn, Ga and O in crystalline oxides and hydroxides, r²SCAN's median miss was 20%, which misses our bar of 15%, LAK's 20% and HSE06's 18%. r²SCAN's were 20 to 26% too small at three Ga, 43% at the one Zn, and up to 17% too large at three O. With semicore potentials, which we tried afterwards, its median miss was 18%. We found none at In or H, or in a film."], "members": [{"member": "cell 2, site 110, Zn 27 (3 O and 1 H)", "note": "Its form leaves a lasting rearrangement of the film.", "r²SCAN": 13.3, "LAK": 13.4, "HSE06": 14.1}, {"member": "cell 2, site 110, Zn 66 (3 O and 1 H)", "note": "Its form leaves a lasting rearrangement of the film.", "r²SCAN": 9.5, "LAK": 9.6, "HSE06": 9.9}, {"member": "cell 3, site 145, Zn 68 (3 O and 1 H)", "r²SCAN": 17.1, "LAK": 17.5, "HSE06": 17.5}, {"member": "cell 6, site 118, Zn 53 (4 O and 1 H)", "r²SCAN": 14.2, "LAK": 14.8, "HSE06": 14.9}, {"member": "cell 6, site 118, Zn 62 (3 O and 1 H)", "r²SCAN": 16.2, "LAK": 16.5, "HSE06": 16.7}]}, {"quantity": "the size of ⁶⁷Zn's C_Q at the nearest metal to an H on metal at charge +2, in MHz", "methods_and_checks": ["Plane-wave PAW DFT in VASP 6.6.1, with the potentials In_d, Ga_d_GW, Zn, O and H, at 450 eV, in a periodic amorphous cell of about 72 metal atoms, made self-consistent at the one k-point (¼, ¼, ¼). Each run begins with a rough one in PBEsol, which in a charged cell gives a BRMIX warning, as it starts from neutral atoms. Every run is a single point at a structure that r²SCAN relaxed in our DFT code, in a cell that a learned potential had quenched. A defect's structure is a minimum from a search about one site. It needn't be the lowest there, nor its charge the stable one. The cell has one defect for about 100 O, and a uniform background cancels any charge. Its O are matched to the perfect film's by the least movement, which also names any vacant site, and a distance from the defect is from the nearest of that site and its H. r²SCAN and LAK are meta-GGAs, and HSE06 is a screened hybrid. A quadrupole coupling, as NMR sees it, is C_Q = eQV_zz/h, where V_zz is the largest principal value in size of the electric field gradient at the nucleus, with the atoms at rest and no spin. η is that tensor's asymmetry, from 0 to 1, and near 1 the sign of C_Q means little. Q is 2.85783 for ²H, −25.58 for ¹⁷O, 772 for ¹¹⁵In, 107 for ⁷¹Ga and 122 for ⁶⁷Zn, in mb (Pyykkö, Mol. Phys. 116, 1328, 2018), the last good to 8%. The cores are frozen, so their polarisation is left out. The atoms described are any H, any hydroxyl's O, the nearest metal to any H on metal and, where electrons are trapped, the nearby metal or pair of metals whose spheres gain most s electrons in r²SCAN. Beside an H, those must also match the metals that hold the electrons in our DFT code. If that leaves no O or no metal, the most changed one is added, which is that within 4 Å whose 1s level the defect moves most, up or down. In, Ga and Zn count as bonded to O within 2.65, 2.35 and 2.5 Å, and to H within 2.45, 2.2 and 2.25, and H to O within 1.3. Against PySCF's r²SCAN with all electrons in 11 small molecules, the gradients at In, Ga and Zn were on average 10 to 12% too small with the usual potentials, and 2 to 4% with semicore ones, which free the next s and p shells. With either they were about 4% too small at O, and 3% too large at H. In four cells of amorphous InGaZnO₄, semicore potentials raised In's by 10%, Ga's by 9% and Zn's by 4%. No value here is corrected for that. In five defects' cells with the usual potentials, a cutoff of 600 eV or four k-points moved an element's in r²SCAN by under 1% on average. No larger cell was tried, and no second code has repeated a film. Against seven measured couplings of Zn, Ga and O in crystalline oxides and hydroxides, r²SCAN's median miss was 20%, which misses our bar of 15%, LAK's 20% and HSE06's 18%. r²SCAN's were 20 to 26% too small at three Ga, 43% at the one Zn, and up to 17% too large at three O. With semicore potentials, which we tried afterwards, its median miss was 18%. We found none at In or H, or in a film."], "members": [{"member": "cell 2, site 110, Zn 27 (3 O and 1 H)", "r²SCAN": 15.4, "LAK": 15.7, "HSE06": 15.9}, {"r²SCAN": 6.6, "LAK": 6.7, "HSE06": 6.5}, {"member": "cell 6, site 118, Zn 53 (4 O and 1 H)", "r²SCAN": 8.0, "LAK": 8.4, "HSE06": 8.4}], "agreement": {"margin": 0.2, "all methods": {"on_each_member's_sign": {"agree": 3, "disagree": 0}, "on_each_pair's_order": {"agree": 3, "disagree": 0}}, "LAK against r²SCAN": {"on_each_member's_sign": {"agree": 3, "disagree": 0}, "on_each_pair's_order": {"agree": 3, "disagree": 0}, "mean_difference": 0.267, "mean_absolute_difference_as_percent_of_the_mean_size": 2.7, "mean_absolute_difference_in_changes_between_members_as_percent_of_their_mean_size": 3.4}, "HSE06 against r²SCAN": {"on_each_member's_sign": {"agree": 3, "disagree": 0}, "on_each_pair's_order": {"agree": 3, "disagree": 0}, "mean_difference": 0.267, "mean_absolute_difference_as_percent_of_the_mean_size": 3.3, "mean_absolute_difference_in_changes_between_members_as_percent_of_their_mean_size": 6.8}}}]}